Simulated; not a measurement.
{"material": "Fm-3m NdS(100) on Pnma ZrGe(110)", "family": "joints between two conductors", "design": {"substrate": "ZrGe", "film": "NdS", "fit": 1}, "method": "One abrupt interface between two stoichiometric slabs in vacuum, at 0 K, with the film strained to the substrate. Indices are on the axes of each space group's standard setting. Each crystal was relaxed beforehand in r²SCAN+rVV10 in VASP. The learned potential PET-MAD ranked its faces and endings, and with D3 chose the arrangement, and but for magnetic metals and some other magnets set the film's thinning and inner displacements and each slab's far face, which DFT holds as they are. r²SCAN+rVV10 in our DFT code (PAW, 480 eV, dipole correction) relaxed up to 6 Å on each side of the interface, and the same atoms of each slab alone, for up to three pairs of endings. The values are those of the pair with the highest work of separation less the cost of its two cuts, which is the potential's less what the bare slabs gain in DFT.", "check_against_measurements": {"summary": "The works were compared with published values for 30 pairs. The 6 pairs of solid elements, whose values rest on estimated surface energies, were 0.27 J/m² off (root mean square), but the 24 of a metal on a carbide, nitride or boride, mostly measured as liquid drops and then raised by 28% (the median by which the solid metals' calculated surface energies exceed their liquids' measured surface tensions), were 1.3 J/m² too high on average, and their differences hardly beat predicting none (1.15 against 1.26 J/m²). The work functions of 41 faces, nearly all of elements, were 0.31 eV off, and 0.11 eV too low on average. Works between other compounds, and the distance, are unchecked. About a fifth of the library was added after this comparison: most of its magnets, ordered alloys and semimetals, every crystal of over 24 atoms, and those with Pr, Nd or a noble gas.", "properties": {"work of separation": {"bar": "missed, with an error in a change of 1.18 J/m², against a bar of 0.45 and 1.44 for predicting no change", "least_change_taken_as_resolved": "1.45 J/m²"}, "contact potential": {"bar": "missed, with an error in a change of 0.41 eV, against a bar of 0.30 and 0.82 for predicting no change", "least_change_taken_as_resolved": "0.45 eV"}}}, "warnings": ["The 4f electrons of Nd are held in the core, as for a trivalent atom, by pslibrary's PAW files with an added f projector that was set by agreement with VASP.", "Nothing tests whether the two crystals would react, or whether this interface could be grown. Other faces, endings or oxygen contents can give very different values."], "caution": "Some of these results are doubtful; see the notes after them.", "substrate": {"formula": "ZrGe", "space_group": "Pnma", "lattice_lengths_A": [7.081, 3.903, 5.399], "face": "(110)", "cells_in_the_ending": 1, "outer_planes_before_relaxing": "Zr, Ge at 0.4 Å, Ge at 0.8 Å, Zr at 1.2 Å", "bare_work_function_eV": 3.7}, "film": {"formula": "NdS", "space_group": "Fm-3m", "lattice_lengths_A": [5.735, 5.735, 5.735], "face": "(100)", "cells_in_the_ending": 1, "outer_planes_before_relaxing": "NdS, NdS at 2.9 Å", "note": "The lattice lengths are the unstrained crystal's, and the bare levels the strained film's.", "bare_work_function_eV": 2.41}, "fit": "8 cells of NdS(100) on 3 of ZrGe(110), with [011] along [1-10], in 131.0 Å² and 164 atoms; the film is strained by −0.1% and −0.3% in the plane and +0.3% along its normal", "values": {"work_of_separation_J_per_m2": 1.21, "shortest_distance_across_A": 2.63, "contact_potential_eV": -1.29}, "standard_errors": {"contact_potential_eV": 0.15, "shortest_distance_across_A": 0.02}, "definitions": {"work_of_separation_J_per_m2": "The energy to part the interface into two relaxed slabs, with the film still strained.", "shortest_distance_across_A": "The shortest distance between an atom of the substrate and one of the film.", "contact_potential_eV": "The film's work function less the substrate's, on the bare faces that join.", "standard_errors": "Rough allowances for tied endings, a field in a slab, charge in r²SCAN's bands or a semimetal's gap on the k-mesh. They aren't statistical, and leave out the method's own error."}, "search": ["the learned potential PET-MAD, with D3's dispersion, relaxed 32 placings of 2 pairs of endings, and has a work of separation of 1.43 J/m² for this one", "ZrGe ends, before relaxing and in one cell of its face, in Zr, Ge at 0.4 Å, Ge at 0.8 Å, Zr at 1.2 Å", "NdS ends, before relaxing and in one cell of its face, in NdS, NdS at 2.9 Å", "the potential has no spin, and was given La in place of Nd"], "other_endings": ["in the same DFT with ZrGe ending in Ge, Zr at 0.4 Å, Zr at 0.9 Å, Ge at 1.4 Å, which ranks 0.02 J/m² behind: contact potential −1.60 eV and work of separation 1.21 J/m² (its joined cell's furthest atom, of Nd, moved 0.92 Å)", "another pair of endings ties with the first, in this ranking or in the potential's alone, so its values could have come first"], "bonding": "shortest distance across 2.63 Å (S–Zr, the film's atom first); contacts within 1.17 times their covalent radii and 0.7 Å of both atoms' shortest: S–Zr 2.3 per nm² at 2.63–2.83 Å, Nd–Ge 9.2 per nm² at 2.91–3.54 Å, Nd–Zr 5.3 per nm² at 3.17–3.84 Å", "structure": {"cell_A": [[0.0, 8.085, 0.0], [-16.198, 0.0, 0.0], [0.0, 0.0, 40.32]], "symbols": "Zr Ge Ge Zr Zr Ge Ge Zr Zr Ge Ge Zr Zr Ge Ge Zr Zr Ge Ge Zr Zr Ge Ge Zr Zr Ge Ge Zr Zr Ge Ge Zr Zr Ge Ge Zr Zr Ge Ge Zr Zr Ge Ge Zr Zr Ge Ge Zr Zr Ge Ge Zr Zr Ge Ge Zr Zr Ge Ge Zr Zr Ge Ge Zr Zr Ge Ge Zr Zr Ge Ge Zr Zr Ge Ge Zr Zr Ge Ge Zr Zr Ge Ge Zr Nd S Nd S Nd S Nd S Nd S Nd S Nd S Nd S Nd S Nd S Nd S Nd S Nd S Nd S Nd S Nd S Nd S Nd S Nd S Nd S Nd S Nd S Nd S Nd S Nd S Nd S Nd S Nd S Nd S Nd S Nd S Nd S Nd S Nd S Nd S Nd S Nd S Nd S Nd S Nd S", "substrate_atoms": 84, "positions_from_the_learned_potential_A": [[-10.27, 3.17, 7.42], [-7.56, 2.32, 7.47], [-10.04, 5.8, 7.74], [-7.45, 4.99, 8.44], [-8.82, 0.03, 8.86], [-6.19, 7.36, 9.02], [-8.91, 2.67, 9.65], [-6.11, 1.84, 10.02], [-10.12, 5.01, 10.54], [-7.27, 4.18, 11.01], [-10.02, 7.62, 11.28], [-7.41, 6.82, 11.71], [-8.81, 1.84, 12.25], [-6.22, 1.05, 12.66], [-8.92, 4.49, 12.99], [-6.1, 3.69, 13.39], [-10.09, 6.82, 13.97], [-7.32, 6.01, 14.35], [-9.96, 1.37, 14.71], [-7.41, 0.52, 15.19], [-8.82, 3.73, 15.68], [-6.19, 2.89, 15.93], [-8.91, 6.34, 16.62], [-6.13, 5.53, 16.75], [-10.08, 0.62, 17.33], [-7.23, 7.87, 18.05], [-10.26, 3.21, 18.41], [-7.35, 2.47, 18.27], [-4.87, 3.17, 7.42], [-2.16, 2.32, 7.47], [-4.64, 5.8, 7.74], [-2.05, 4.99, 8.44], [-3.42, 0.03, 8.86], [-0.8, 7.36, 9.02], [-3.51, 2.67, 9.65], [-0.72, 1.84, 10.02], [-4.72, 5.01, 10.54], [-1.87, 4.18, 11.01], [-4.62, 7.62, 11.28], [-2.01, 6.82, 11.71], [-3.41, 1.84, 12.25], [-0.82, 1.05, 12.66], [-3.52, 4.49, 12.99], [-0.69, 3.69, 13.41], [-4.7, 6.8, 13.95], [-1.91, 6.01, 14.34], [-4.55, 1.35, 14.65], [-1.99, 0.51, 15.18], [-3.4, 3.7, 15.58], [-0.81, 2.89, 15.97], [-3.5, 6.26, 16.62], [-0.76, 5.56, 16.77], [-4.68, 0.55, 17.19], [-1.9, 7.89, 18.06], [-4.71, 3.19, 18.02], [-2.12, 2.52, 18.27], [-15.67, 3.17, 7.42], [-12.96, 2.32, 7.47], [-15.43, 5.8, 7.74], [-12.85, 4.99, 8.44], [-14.22, 0.03, 8.86], [-11.59, 7.36, 9.02], [-14.3, 2.67, 9.65], [-11.51, 1.84, 10.02], [-15.51, 5.01, 10.54], [-12.67, 4.18, 11.01], [-15.42, 7.62, 11.28], [-12.81, 6.82, 11.71], [-14.2, 1.84, 12.25], [-11.62, 1.05, 12.66], [-14.32, 4.49, 12.99], [-11.5, 3.69, 13.44], [-15.48, 6.81, 13.96], [-12.71, 6.02, 14.38], [-15.34, 1.35, 14.67], [-12.77, 0.53, 15.21], [-14.2, 3.71, 15.64], [-11.56, 2.9, 16.07], [-14.3, 6.24, 16.73], [-11.51, 5.54, 16.81], [-15.54, 0.56, 17.23], [-12.67, 7.85, 18.0], [-15.69, 3.28, 18.1], [-13.1, 2.47, 18.25], [-0.15, 5.22, 32.64], [-14.32, 7.24, 32.9], [-14.32, 7.24, 29.83], [-0.15, 5.22, 29.81], [-0.15, 5.21, 26.87], [-14.32, 7.23, 26.87], [-14.33, 7.23, 23.92], [-12.31, 5.22, 23.83], [-0.14, 5.26, 20.4], [-14.29, 7.16, 21.06], [-12.3, 5.22, 32.64], [-10.27, 7.24, 32.9], [-10.27, 7.24, 29.83], [-12.3, 5.22, 29.81], [-12.3, 5.21, 26.87], [-10.27, 7.23, 26.87], [-10.27, 7.22, 23.93], [-8.24, 5.22, 23.94], [-12.2, 5.21, 20.47], [-10.18, 7.12, 21.03], [-8.25, 5.22, 32.64], [-6.22, 7.24, 32.9], [-6.22, 7.24, 29.83], [-8.25, 5.22, 29.81], [-8.25, 5.21, 26.87], [-6.22, 7.23, 26.87], [-6.2, 7.23, 23.92], [-4.19, 5.2, 23.88], [-8.33, 5.36, 19.77], [-6.23, 7.11, 21.11], [-4.2, 5.22, 32.64], [-2.17, 7.24, 32.9], [-2.17, 7.24, 29.83], [-4.2, 5.22, 29.81], [-4.2, 5.21, 26.87], [-2.17, 7.23, 26.87], [-2.18, 7.24, 23.93], [-0.15, 5.2, 23.78], [-4.19, 5.38, 19.94], [-2.21, 7.2, 21.13], [-0.15, 1.18, 32.64], [-14.32, 3.2, 32.9], [-14.32, 3.2, 29.83], [-0.15, 1.17, 29.81], [-0.15, 1.17, 26.87], [-14.32, 3.19, 26.87], [-14.31, 3.19, 23.84], [-12.3, 1.17, 23.9], [-0.11, 1.18, 20.7], [-14.16, 3.16, 20.84], [-12.3, 1.18, 32.64], [-10.27, 3.2, 32.9], [-10.27, 3.2, 29.83], [-12.3, 1.17, 29.81], [-12.3, 1.17, 26.87], [-10.27, 3.19, 26.87], [-10.27, 3.2, 24.0], [-8.24, 1.17, 23.91], [-12.14, 1.09, 20.92], [-10.19, 3.31, 21.27], [-8.25, 1.18, 32.64], [-6.22, 3.2, 32.9], [-6.22, 3.2, 29.83], [-8.25, 1.17, 29.81], [-8.25, 1.17, 26.87], [-6.22, 3.19, 26.87], [-6.23, 3.22, 23.79], [-4.21, 1.2, 23.79], [-8.29, 1.11, 20.95], [-6.4, 3.3, 20.81], [-4.2, 1.18, 32.64], [-2.17, 3.2, 32.9], [-2.17, 3.2, 29.83], [-4.2, 1.17, 29.81], [-4.2, 1.17, 26.87], [-2.17, 3.19, 26.87], [-2.18, 3.2, 23.8], [-0.15, 1.18, 23.81], [-4.32, 1.22, 20.63], [-2.22, 3.26, 20.84]], "relaxed_positions_A": [[-10.27, 3.17, 7.42], [-7.56, 2.32, 7.47], [-10.04, 5.8, 7.74], [-7.45, 4.99, 8.44], [-8.82, 0.03, 8.86], [-6.19, 7.36, 9.02], [-8.91, 2.67, 9.65], [-6.11, 1.84, 10.02], [-10.12, 5.01, 10.54], [-7.27, 4.18, 11.01], [-10.02, 7.62, 11.28], [-7.41, 6.82, 11.71], [-8.81, 1.84, 12.25], [-6.22, 1.05, 12.66], [-8.92, 4.49, 12.99], [-6.1, 3.7, 13.41], [-10.1, 6.83, 13.99], [-7.33, 6.03, 14.37], [-9.98, 1.41, 14.73], [-7.41, 0.56, 15.2], [-8.79, 3.76, 15.67], [-6.16, 2.91, 15.97], [-8.92, 6.36, 16.63], [-6.11, 5.55, 16.76], [-10.1, 0.67, 17.36], [-7.25, 7.9, 18.02], [-10.19, 3.28, 18.32], [-7.31, 2.5, 18.31], [-4.87, 3.17, 7.42], [-2.16, 2.32, 7.47], [-4.64, 5.8, 7.74], [-2.05, 4.99, 8.44], [-3.42, 0.03, 8.86], [-0.8, 7.36, 9.02], [-3.51, 2.67, 9.65], [-0.72, 1.84, 10.02], [-4.72, 5.01, 10.54], [-1.87, 4.18, 11.01], [-4.62, 7.62, 11.28], [-2.01, 6.82, 11.71], [-3.41, 1.84, 12.25], [-0.82, 1.05, 12.66], [-3.52, 4.49, 12.99], [-0.7, 3.7, 13.41], [-4.69, 6.81, 13.97], [-1.92, 6.03, 14.36], [-4.56, 1.37, 14.67], [-2.0, 0.54, 15.19], [-3.37, 3.73, 15.6], [-0.79, 2.92, 16.01], [-3.48, 6.28, 16.66], [-0.74, 5.57, 16.8], [-4.68, 0.58, 17.22], [-1.86, 7.92, 17.99], [-4.66, 3.21, 18.05], [-2.09, 2.52, 18.33], [-15.67, 3.17, 7.42], [-12.96, 2.32, 7.47], [-15.43, 5.8, 7.74], [-12.85, 4.99, 8.44], [-14.22, 0.03, 8.86], [-11.59, 7.36, 9.02], [-14.3, 2.67, 9.65], [-11.51, 1.84, 10.02], [-15.51, 5.01, 10.54], [-12.67, 4.18, 11.01], [-15.42, 7.62, 11.28], [-12.81, 6.82, 11.71], [-14.2, 1.84, 12.25], [-11.62, 1.05, 12.66], [-14.32, 4.49, 12.99], [-11.51, 3.7, 13.45], [-15.49, 6.82, 13.96], [-12.72, 6.04, 14.4], [-15.37, 1.38, 14.68], [-12.79, 0.57, 15.19], [-14.2, 3.73, 15.65], [-11.56, 2.93, 16.08], [-14.29, 6.32, 16.64], [-11.52, 5.57, 16.84], [-15.53, 0.62, 17.24], [-12.67, 7.88, 18.0], [-15.66, 3.3, 18.14], [-13.05, 2.48, 18.28], [-0.12, 5.18, 32.42], [-14.3, 7.2, 32.68], [-14.3, 7.2, 29.6], [-0.13, 5.18, 29.59], [-0.12, 5.17, 26.64], [-14.3, 7.19, 26.64], [-14.32, 7.19, 23.79], [-12.27, 5.18, 23.7], [-0.13, 5.14, 20.58], [-14.27, 7.08, 20.98], [-12.27, 5.18, 32.42], [-10.25, 7.2, 32.68], [-10.25, 7.2, 29.6], [-12.27, 5.18, 29.59], [-12.27, 5.17, 26.64], [-10.25, 7.19, 26.64], [-10.23, 7.2, 23.78], [-8.22, 5.18, 23.8], [-12.13, 5.15, 20.6], [-10.16, 7.09, 20.91], [-8.22, 5.18, 32.42], [-6.2, 7.2, 32.68], [-6.2, 7.2, 29.6], [-8.22, 5.18, 29.59], [-8.22, 5.17, 26.64], [-6.2, 7.19, 26.64], [-6.18, 7.19, 23.8], [-4.17, 5.16, 23.74], [-8.28, 5.42, 19.63], [-6.17, 7.06, 21.03], [-4.17, 5.18, 32.42], [-2.15, 7.2, 32.68], [-2.15, 7.2, 29.6], [-4.17, 5.18, 29.59], [-4.17, 5.17, 26.64], [-2.15, 7.19, 26.64], [-2.16, 7.19, 23.81], [-0.12, 5.15, 23.68], [-4.16, 5.33, 19.97], [-2.17, 7.16, 21.06], [-0.12, 1.14, 32.42], [-14.3, 3.16, 32.68], [-14.3, 3.16, 29.6], [-0.13, 1.14, 29.59], [-0.12, 1.13, 26.64], [-14.3, 3.15, 26.64], [-14.26, 3.14, 23.73], [-12.27, 1.12, 23.8], [-0.05, 1.12, 20.74], [-14.1, 3.1, 20.84], [-12.27, 1.14, 32.42], [-10.25, 3.16, 32.68], [-10.25, 3.16, 29.6], [-12.27, 1.14, 29.59], [-12.27, 1.13, 26.64], [-10.25, 3.15, 26.64], [-10.23, 3.14, 23.86], [-8.2, 1.13, 23.83], [-12.12, 1.04, 20.95], [-10.15, 3.2, 21.18], [-8.22, 1.14, 32.42], [-6.2, 3.16, 32.68], [-6.2, 3.16, 29.6], [-8.22, 1.14, 29.59], [-8.22, 1.13, 26.64], [-6.2, 3.15, 26.64], [-6.23, 3.17, 23.73], [-4.19, 1.14, 23.7], [-8.26, 1.0, 21.0], [-6.42, 3.25, 20.82], [-4.17, 1.14, 32.42], [-2.15, 3.16, 32.68], [-2.15, 3.16, 29.6], [-4.17, 1.14, 29.59], [-4.17, 1.13, 26.64], [-2.15, 3.15, 26.64], [-2.16, 3.14, 23.74], [-0.12, 1.13, 23.69], [-4.32, 1.18, 20.74], [-2.21, 3.16, 20.88]], "largest_force_eV_per_A": 0.076}, "notes_on_the_results": {"warnings": ["The joined cell has rearranged, moving an atom of Nd in NdS by 1.3 Å, and another search could end elsewhere."]}, "run_times": ["structure search with the learned potential PET-MAD and D3 (164 atoms): 213 s on 16 vCPUs (AMD EPYC).", "r²SCAN+rVV10 relaxation of a slab in our DFT code, 5 runs (80 to 164 atoms): 78 to 1,219 s each on 16 vCPUs (AMD EPYC, Intel Xeon).", "r²SCAN+rVV10 single point of a slab in our DFT code, 5 runs (80 to 164 atoms): 53 to 498 s each on 16 vCPUs (AMD EPYC, Intel Xeon)."]}